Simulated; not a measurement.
{"material": "amorphous Al₅₆Nb₄₄ oxide", "nominal_atomic_percent": {"Al": 19.05, "Nb": 14.97, "O": 65.99}, "how_its_cells_were_made": "The learned potential PET-MAD-S 1.6 cooled 6 melts of about 100 atoms (starting temperature 3100 to 4000 K) at 67 to 87 K/ps, with its pressure corrected to DFT's, to 45% of their starting temperature, and then to 300 K in a few ps. VASP, in r²SCAN+rVV10 without spin, then relaxed each glass's atoms and volume at 0 K. Springs kept the hot anions from pairing. So fast a quench leaves more disorder than a real glass has, and the composition may really crystallise or unmix.", "cell": "Number 6 of 6. One cell's values scatter about the glass's.", "atoms_in_the_cell": {"Al": 19, "Nb": 15, "O": 66}, "structure": {"method": "A learned potential's quench, last relaxed in r²SCAN+rVV10 by our DFT code.", "cubic_cell_side_angstrom": 10.733, "positions_angstrom": {"Al": [[1.16, 9.86, 1.31], [8.31, 2.5, 10.39], [3.11, 7.96, 6.11], [8.05, 2.46, 2.85], [9.46, 4.73, 3.86], [9.35, 4.79, 0.96], [1.09, 8.67, 8.92], [3.42, 7.65, 0.26], [4.88, 5.35, 1.36], [9.68, 5.91, 6.84], [4.49, 10.68, 6.52], [10.42, 7.14, 0.34], [1.62, 3.47, 4.77], [5.25, 0.49, 3.37], [6.96, 1.58, 5.21], [8.46, 10.63, 0.95], [7.56, 4.1, 6.1], [1.85, 5.21, 1.61], [9.23, 8.06, 2.73]], "Nb": [[6.93, 7.68, 0.9], [5.62, 2.06, 8.38], [1.97, 6.1, 8.09], [4.51, 5.44, 4.82], [0.72, 7.19, 4.19], [1.86, 0.11, 4.68], [0.6, 2.05, 2.1], [10.68, 0.53, 9.58], [5.7, 8.41, 8.34], [6.96, 5.39, 9.16], [4.14, 8.62, 3.04], [3.67, 2.23, 0.83], [9.55, 10.58, 4.2], [2.47, 2.79, 7.95], [8.87, 8.82, 8.44]], "O": [[4.04, 2.5, 7.08], [9.61, 1.99, 9.33], [5.39, 0.64, 5.22], [3.52, 10.39, 3.63], [2.72, 8.78, 1.54], [3.22, 4.16, 4.65], [3.94, 2.16, 9.67], [6.8, 2.5, 6.83], [4.5, 8.88, 6.79], [10.43, 0.47, 0.86], [6.12, 5.9, 0.2], [8.94, 10.18, 9.98], [10.72, 8.35, 1.58], [1.4, 3.27, 6.51], [7.23, 9.45, 7.74], [3.27, 5.91, 0.82], [8.16, 0.24, 5.29], [4.23, 7.46, 4.6], [4.82, 3.64, 1.13], [7.04, 9.48, 0.67], [4.95, 7.63, 1.52], [8.24, 4.25, 10.36], [8.0, 3.02, 4.72], [10.33, 3.12, 1.01], [10.56, 9.9, 8.12], [2.11, 7.23, 9.72], [5.13, 5.44, 3.1], [8.78, 9.86, 2.53], [5.78, 6.64, 7.96], [1.33, 9.81, 10.23], [2.67, 4.49, 8.81], [8.17, 5.0, 7.71], [9.9, 6.4, 3.25], [4.58, 8.41, 9.8], [9.99, 8.61, 4.29], [2.0, 8.62, 4.78], [2.0, 1.08, 1.15], [8.91, 5.17, 5.46], [8.78, 6.58, 0.71], [1.83, 1.89, 3.98], [1.46, 1.45, 8.79], [2.17, 3.46, 1.68], [0.81, 10.48, 3.0], [4.64, 1.01, 1.75], [2.79, 0.21, 6.29], [1.89, 6.23, 3.09], [0.19, 0.1, 5.52], [9.18, 7.58, 7.12], [7.52, 7.56, 2.61], [6.91, 1.82, 9.61], [10.33, 7.8, 9.48], [1.88, 8.09, 7.45], [0.28, 3.89, 3.71], [0.24, 5.56, 8.06], [7.45, 7.64, 9.5], [5.7, 9.49, 3.15], [9.68, 1.58, 3.25], [8.05, 1.64, 1.18], [0.33, 5.55, 0.76], [8.51, 4.19, 2.45], [0.52, 6.23, 5.68], [5.98, 4.88, 5.72], [6.65, 1.55, 3.39], [3.22, 6.19, 6.54], [5.78, 4.13, 8.84], [5.21, 0.26, 8.08]]}}, "density": {"method": "The volume that VASP's r²SCAN+rVV10 gave after the learned potential's quench.", "known_error": "It was 4% from the measured density (root mean square) in 45 oxide glasses and dense films.", "g_per_cm3": 3.98}, "thermal_conductivity": {"method": "Calculated by the harmonic theory of Allen and Feldman, in r²SCAN+rVV10 without spin, by our plane-wave PAW DFT code. That relaxed the cell's atoms again at its volume, to 0.003 eV/Å, and found its force constants by perturbation theory, at 500 eV and Γ. They were interpolated to 4×4×4 wavevectors, with the long-ranged forces of the Born charges. A mode's diffusivity sums its couplings to the others by the heat flux, and we gave that sum's delta function a Gaussian's standard deviation of 1.3 meV, which is four spacings of the lower half of the modes. The modes have Bose–Einstein statistics, and the structure is frozen at every temperature. Anharmonicity, the long free paths of sound waves, any electrons' heat and a film's interfaces are left out.", "known_error": "It usually reads low, and it failed its check on films. For about 55 bulk oxide glasses at room temperature, it gave a median 0.8 of the measured value, and 0.65 to 1.1 for eight in ten. About a quarter of those were measured as diffusivities, which we multiplied by our own heat capacities. For 19 oxide and nitride films the median was 0.8 too, but that range was 0.5 to 1.6, and it predicted the changes between one laboratory's films no better than assuming none. In–Zn and In–Ga–Zn oxides read 0.45 to 0.75, and no oxide of Hf or Zr could be checked. Other temperatures are nearly unchecked, and the cold values can be much lower still, as Si₃N₄'s was at 100 K.", "at_300_k_w_per_m_k": 0.942, "along_x_y_and_z_at_300_k_w_per_m_k": [0.947, 0.984, 0.896], "by_temperature_w_per_m_k": {"100 K": 0.43, "150 K": 0.619, "200 K": 0.76, "250 K": 0.865, "300 K": 0.942, "400 K": 1.04, "500 K": 1.1, "600 K": 1.14}}, "dielectric_response": {"method": "Perturbation theory in r²SCAN+rVV10 by our DFT code, on a shifted 2×2×2 mesh, with the ions' part from the harmonic modes at Γ. One soft mode can dominate that part in a cell.", "known_error": "These weren't themselves checked against measurements. In 356 oxide cells both constants were a median 2% above those of a method in VASP, whose static constant erred by about 25% against measured oxides. That one was 1.6 to 1.8 times too high for five of nine films with much La or Zr, and only 0.4 to 0.6 of the four highest measured constants, those of Nb₂O₅, SrTa₂O₆, LaLuO₃ and a bismuth borate.", "electronic_dielectric_constant": 3.68, "static_dielectric_constant": 13.6, "mean_born_charges_e": {"Al": 3.12, "Nb": 5.33, "O": -2.11}}, "run_times": ["r²SCAN+rVV10 relaxation, perturbation theory with a field and Allen–Feldman sums in our DFT code (100 atoms): 511 s on 16 vCPUs (AMD EPYC)."]}